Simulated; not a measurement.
{"formula": "SrZn", "space_group": "Pm-3m", "property": "Bader charges", "method": {"name": "r²SCAN, with Bader's analysis of the density", "program": "our DFT code", "known_error": "In our tests on over 100 crystals, our DFT code's and VASP's mean charges of an element differed by 0.01 e in the median, and by about 0.3 e at most, in perchlorates, where our DFT code's match a calculation with all the electrons."}, "notes": ["A Bader charge is not an oxidation state: in a salt it's usually smaller, and in an alloy it also counts how the atoms share the space.", "Our own script averages the atoms' charges, and gives any maximum of the density on a bond between two like atoms of a non-metal or metalloid to those atoms.", "Electrons between the atoms, as in an electride, count as an atom's unless the density has a maximum there."], "caution": "The crystal's structure or ground state is in some doubt; see the notes after the results.", "values": {"mean_charges_e": {"Sr": 1.23, "Zn": -1.23}, "mean_basin_volumes_Å3": {"Sr": 22.1, "Zn": 36.5}}, "structure": {"cell": {"a": 3.884}, "sites": [["Sr", "1a", 0, 0, 0], ["Zn", "1b", 0.5, 0.5, 0.5]], "relaxed_in": "r²SCAN", "starting_structure": "a calculated one from the Alexandria database"}, "ground_state": {"method": "r²SCAN", "program": "our DFT code", "energy_above_hull_meV_per_atom": 39, "magnetic_order": "none"}, "notes_on_the_results": {"notes": ["The remaining notes are on the crystal's structure and ground state.", "The crystal lies 39 meV per atom above another structure of this formula, one from the Materials Project in space group Pnma."]}, "run_times": {"this_property": ["Our DFT code, r²SCAN single point with Bader charges (2 atoms, 3,456 k-points): 4 s on 4 vCPUs (AMD EPYC)."]}}